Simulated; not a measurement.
{"subject": "A step of wet etching: the Si–N bond of Si(NHSiH₃)(OSiH₃)(OH)–NHSiH₃, attacked in water by H₃O⁺ (hydrolysis), with 3 further water molecules", "context": "The cluster is a free molecule that stands for one site of silicon oxynitride, with no lattice to hold it. The etchant is met in acid baths. Clusters and etchants are crossed systematically, so this needn't be a workable etch, and one step's rate isn't a film's etch rate.", "cluster_smiles": "O[Si:1](N[SiH3])(O[SiH3])[NH:2][SiH3]", "etchant_smiles": "[OH3+:3]", "numbered_atoms": "1 is the centre, 2 leaves it, and 3 or an atom like it attacks. Protons on N, O, S and halogens are free to move, so the names are of the starting forms.", "total_charge": 1, "method": {"search": "A learned potential (OrbMol-v2), with a correction for the solvent that we fitted to DFT, searched at random for the complexes, intermediates and saddles, with protons passing directly or by way of the other molecules. It kept only paths on which the named etchant breaks the named bond, though a water may bind the centre too, and which leave the cluster's other bonds whole. So an attack by another of the molecules, on another bond or on a capping group may be faster. Most of that search ran on a quicker network that we taught to copy the potential, which then refined the lowest. All structures are closed shells, so no path by way of radicals, or of the solid's own electrons and holes, was searched.", "structures_and_vibrations": "B3LYP-D4 in PySCF, in a C-PCM continuum of water with SMD's radii (but at least 2 Å for metals), then converged the lowest candidates, followed each saddle downhill to both its ends by relaxations in short steps, and gave the vibrations, by differences of its forces. Its basis is def2-SVP on H to F, and def2-TZVP on heavier atoms without the main groups' f functions, with diffuse functions on N, chalcogens and halogens. Every structure, vibration and energy here is from DFT or beyond. ", "energies": "Final energies are single points by PySCF, in the def2-TZVPD basis with density fitting, in SMD's continuum of water at 25 °C, with SMD18's radii for Br and I and at least 2 Å for each metal. Elements past Kr have def2's scalar-relativistic core potentials, and there is no other relativity, no spin–orbit coupling and no counterpoise correction. The second continuum is C-PCM, with 1.2 times the van der Waals radii (1.32 Å for H, and at least 2.4 Å for metals) and no surface tensions. The values in a vacuum are on the same structures. There most ions with two or more negative charges don't bind their last electrons, which only the basis holds in. CCSD(T) is a composite estimate of its basis limit in a vacuum, with ωB97M-V's solvation energy added: Hartree–Fock in quadruple zeta, MP2's correlation extrapolated from triple and quadruple zeta (both by PySCF), and Psi4's DLPNO-CCSD(T) less its local MP2 in triple zeta, with its normal cut-offs, but for a tight one on pairs and looser ones on triples. The bases are jun-cc-pV(n+d)Z for H, B to F and Al to Cl, cc-pwCVnZ for the d block, and aug-cc-pwCVnZ less its highest diffuse shell for the heavier p block, with core potentials from Cu on. The d block's outer cores and the heavier p block's d shells are correlated, and other cores are frozen. On 14 small reactions of ours, the local approximation was 0.014 eV (0.6% of their mean size) from canonical CCSD(T) on average, and at most 0.04 eV (3%), and bound every complex a little too weakly.", "charges_and_bond_orders": "Charges, Wiberg's bond orders (both in intrinsic atomic orbitals) and frontier levels are ωB97M-V's in SMD. Atoms are numbered by their lines in that point's own structure, and angles are in degrees.", "free_energies": "A free energy adds to each method's energy the zero-point and thermal terms of a rigid rotor and harmonic oscillator, with Grimme's free-rotor entropy for soft modes, at 1 mol/L. Each state is the lowest arrangement that was found for it, with no symmetry number or entropy of conformers, so values are for one bond. Changes of conformer and of hydrogen bonds, the moves of protons away from an intermediate's centre or within the reactants' and products' complexes, and a metal's uptake of water are all taken to be fast.", "barriers_and_rates": "The barrier is the largest rise in free energy along the path, from the separate reactants, their complex, or any intermediate that is reached before that rise's top. B3LYP-D4, with estimated thermal terms, judges which minima off the path are so reached. But where such a minimum seemed deep enough to raise the barrier, and its way in lay within about 30 kJ/mol of that top, ωB97M-V at 25 °C settles it for all methods. Every method's barrier is along the path that is lowest by ωB97M-V, which needn't be its own lowest. Rates are Eyring's, with no tunnelling or recrossing. The continuum is that of pure water at 25 °C at every temperature, which is a rough stand-in for a hot or concentrated bath, and its own entropy is counted in the energy. Bringing molecules together costs a gas's entropy here, so a barrier from the separate reactants probably grows too fast with temperature, by roughly 15 kJ/mol in 100 K, and these rates give no reliable activation energy."}, "known_errors": "These calculations missed their check against measurements, in every method. On 31 measured rates of molecules in water, ωB97M-V's barriers are 13 kJ/mol (17%) off on average, which is over a hundredfold in rate. It orders 49 of 53 clearly different pairs of molecules' rates rightly, but its differences are about as far off as the measured ones are large. Against 19 etch rates of Si, Ge and their compounds, each taken as one site's barrier, it's 27 kJ/mol (30%) off, and orders only 16 of 21 clear pairs rightly, so it doesn't predict selectivities. Its 22 activation energies are 30 kJ/mol (51%) too low on average. No molecule tested an oxidation, fluoride's attack on Si, or any bond of Si or Ge but Si–O, and nothing tested HfO₂, ZrO₂, a low-k film or any III–V compound but AlN. For Si–N bonds, ωB97M-V's barriers are 38 kJ/mol (40%) too low on average against six etch rates of silicon nitride, and they wrongly make it faster than silica in dilute HF. Water's own path also runs in such a bath, so a barrier above water's doesn't mean that this etchant slows the step. In our own tests, three new searches in place of the one, with an earlier and less thorough way of following them up, moved 102 barriers by 4 kJ/mol (6%) on average, 13 of them by over 10, and by at most 26. Converging and vibrating the structures again in a triple-zeta basis on every atom moved 21 smaller cases' barriers by 1.2 kJ/mol (1.4%) on average, and by at most 4. The forces leave out the grid's response. Adding it, on a finer grid, moved 34 structures' free energies by 0.3 kJ/mol on average (0.4% of a typical barrier), and by at most 3.", "separate_reactants": {"about": "The zero of every level is the cluster alone at 1 mol/L, and the etchant together with its waters at 1 mol/L, each in the continuum.", "cluster": {"centre": "Si2", "centre's_charge": 1.85, "centre's_neighbours": [{"atoms": "Si2–N5", "group": "NH(Si), which leaves", "length_ang": 1.708, "bond_order": 0.77, "charge": -1.2, "hydrogen_bonds_accepted": 0}, {"atoms": "Si2–O1", "group": "OH", "length_ang": 1.646, "bond_order": 0.75, "charge": -0.9, "hydrogen_bonds_accepted": 0, "angle_from_the_leaving_atom": 115}, {"atoms": "Si2–N3", "group": "NH(Si)", "length_ang": 1.704, "bond_order": 0.78, "charge": -1.2, "hydrogen_bonds_accepted": 0, "angle_from_the_leaving_atom": 110}, {"atoms": "Si2–O7", "group": "O(Si)", "length_ang": 1.642, "bond_order": 0.69, "charge": -1.02, "hydrogen_bonds_accepted": 0, "angle_from_the_leaving_atom": 104}], "highest_filled_eV": -9.837, "lowest_empty_eV": 0.784}, "etchant_with_its_waters": {"molecules": "H₃O⁺ + 3 H₂O", "highest_filled_eV": -12.24, "imaginary_modes_counted_as_real_per_cm": ["30i"]}}, "mechanism": "associative: the centre takes a new group, and the bond breaks afterwards", "lowest_path_found": [{"point": "the reactants' complex", "molecules": "Si₄H₁₃N₂O₂⁺ + 4 H₂O", "free_energy_at_25_C_kJ_per_mol": {"ωB97M-V": 25.9, "PBE0-D3(BJ)": 20.7, "r²SCAN-D4": 24.7, "LC-ωPBE-D3(BJ)": 24.6, "ωB97M-V in C-PCM": 20.8}, "energy_without_thermal_terms_by_ωB97M-V_kJ_per_mol": -44.0, "centre": "Si2", "centre's_charge": 1.87, "centre's_neighbours": [{"atoms": "Si2–N7", "group": "NH₂(Si), which leaves", "length_ang": 1.829, "bond_order": 0.54, "charge": -0.98, "hydrogen_bonds_accepted": 0}, {"atoms": "Si2–O1", "group": "OH", "length_ang": 1.609, "bond_order": 0.84, "charge": -0.92, "hydrogen_bonds_accepted": 0, "angle_from_the_leaving_atom": 107}, {"atoms": "Si2–N3", "group": "NH(Si)", "length_ang": 1.692, "bond_order": 0.82, "charge": -1.2, "hydrogen_bonds_accepted": 0, "angle_from_the_leaving_atom": 108}, {"atoms": "Si2–O5", "group": "O(Si)", "length_ang": 1.608, "bond_order": 0.76, "charge": -1.0, "hydrogen_bonds_accepted": 0, "angle_from_the_leaving_atom": 102}]}, {"point": "saddle 1", "what": "Between the two ends of its descents, Si2–O12 forms.", "unstable_mode_per_cm": "115i", "that_mode_mostly_changes": ["Si2–O12"], "free_energy_at_25_C_kJ_per_mol": {"ωB97M-V": 45.9, "PBE0-D3(BJ)": 53.4, "r²SCAN-D4": 50.6, "LC-ωPBE-D3(BJ)": 51.1, "ωB97M-V in C-PCM": 40.9}, "energy_without_thermal_terms_by_ωB97M-V_kJ_per_mol": -32.1, "centre": "Si2", "centre's_charge": 1.84, "centre's_neighbours": [{"atoms": "Si2–N7", "group": "NH₂(Si), which leaves", "length_ang": 1.894, "bond_order": 0.49, "charge": -0.94, "hydrogen_bonds_accepted": 0}, {"atoms": "Si2–O1", "group": "OH", "length_ang": 1.616, "bond_order": 0.84, "charge": -0.91, "hydrogen_bonds_accepted": 0, "angle_from_the_leaving_atom": 95}, {"atoms": "Si2–N3", "group": "NH(Si)", "length_ang": 1.699, "bond_order": 0.79, "charge": -1.2, "hydrogen_bonds_accepted": 0, "angle_from_the_leaving_atom": 100}, {"atoms": "Si2–O5", "group": "O(Si)", "length_ang": 1.621, "bond_order": 0.73, "charge": -1.0, "hydrogen_bonds_accepted": 0, "angle_from_the_leaving_atom": 94}, {"atoms": "Si2–O12", "group": "OH₂", "length_ang": 2.427, "bond_order": 0.17, "charge": -0.75, "hydrogen_bonds_accepted": 0, "angle_from_the_leaving_atom": 175}]}, {"point": "intermediate 1", "what": "an adduct", "molecules": "Si₄H₁₅N₂O₃⁺ + 3 H₂O", "free_energy_at_25_C_kJ_per_mol": {"ωB97M-V": 31.5, "PBE0-D3(BJ)": 36.0, "r²SCAN-D4": 32.0, "LC-ωPBE-D3(BJ)": 34.2, "ωB97M-V in C-PCM": 30.1}, "energy_without_thermal_terms_by_ωB97M-V_kJ_per_mol": -55.6, "note": "It's the same molecule as intermediate 4, but for its conformer and any protons away from the centre, with a like group named as the one that leaves. So no saddle need be crossed between them.", "centre": "Si2", "centre's_charge": 1.8, "centre's_neighbours": [{"atoms": "Si2–N7", "group": "NH₂(Si), which leaves", "length_ang": 1.976, "bond_order": 0.43, "charge": -0.93, "hydrogen_bonds_accepted": 0}, {"atoms": "Si2–O1", "group": "OH", "length_ang": 1.647, "bond_order": 0.77, "charge": -0.92, "hydrogen_bonds_accepted": 0, "angle_from_the_leaving_atom": 87}, {"atoms": "Si2–N3", "group": "NH(Si)", "length_ang": 1.718, "bond_order": 0.79, "charge": -1.18, "hydrogen_bonds_accepted": 0, "angle_from_the_leaving_atom": 93}, {"atoms": "Si2–O5", "group": "O(Si)", "length_ang": 1.652, "bond_order": 0.66, "charge": -1.01, "hydrogen_bonds_accepted": 0, "angle_from_the_leaving_atom": 90}, {"atoms": "Si2–O12", "group": "OH₂", "length_ang": 1.903, "bond_order": 0.4, "charge": -0.69, "hydrogen_bonds_accepted": 0, "angle_from_the_leaving_atom": 179}]}, {"point": "saddle 2", "what": "Between the two ends of its descents, H28 moves from O12 to O9.", "unstable_mode_per_cm": "526i", "that_mode_mostly_changes": ["O12–H28", "O9–H28"], "free_energy_at_25_C_kJ_per_mol": {"ωB97M-V": 40.4, "PBE0-D3(BJ)": 36.9, "r²SCAN-D4": 32.3, "LC-ωPBE-D3(BJ)": 37.2, "ωB97M-V in C-PCM": 41.6}, "energy_without_thermal_terms_by_ωB97M-V_kJ_per_mol": -37.4, "note": "By ωB97M-V, with the thermal terms, it lies under a neighbouring minimum, and so is no barrier from that side.", "centre": "Si2", "centre's_charge": 1.81, "centre's_neighbours": [{"atoms": "Si2–N7", "group": "NH₂(Si), which leaves", "length_ang": 2.003, "bond_order": 0.41, "charge": -0.93, "hydrogen_bonds_accepted": 0}, {"atoms": "Si2–O1", "group": "OH", "length_ang": 1.678, "bond_order": 0.67, "charge": -0.86, "hydrogen_bonds_accepted": 1, "angle_from_the_leaving_atom": 85}, {"atoms": "Si2–N3", "group": "NH(Si)", "length_ang": 1.718, "bond_order": 0.8, "charge": -1.18, "hydrogen_bonds_accepted": 0, "angle_from_the_leaving_atom": 91}, {"atoms": "Si2–O5", "group": "O(Si)", "length_ang": 1.65, "bond_order": 0.69, "charge": -1.02, "hydrogen_bonds_accepted": 0, "angle_from_the_leaving_atom": 88}, {"atoms": "Si2–O12", "group": "OH", "length_ang": 1.819, "bond_order": 0.48, "charge": -0.77, "hydrogen_bonds_accepted": 1, "angle_from_the_leaving_atom": 175}], "other_changing_bonds": [{"atoms": "O9–H28", "length_ang": 1.194, "bond_order": 0.43}, {"atoms": "O12–H28", "length_ang": 1.218, "bond_order": 0.41}]}, {"point": "intermediate 2", "what": "an adduct", "molecules": "Si₄H₁₄N₂O₃ + H₃O⁺ + 2 H₂O", "free_energy_at_25_C_kJ_per_mol": {"ωB97M-V": 51.1, "PBE0-D3(BJ)": 47.0, "r²SCAN-D4": 42.4, "LC-ωPBE-D3(BJ)": 49.3, "ωB97M-V in C-PCM": 52.3}, "energy_without_thermal_terms_by_ωB97M-V_kJ_per_mol": -41.4, "note": "It's the same molecule as intermediate 5, but for its conformer and any protons away from the centre, with a like group named as the one that leaves. So no saddle need be crossed between them.", "centre": "Si2", "centre's_charge": 1.8, "centre's_neighbours": [{"atoms": "Si2–N7", "group": "NH₂(Si), which leaves", "length_ang": 2.046, "bond_order": 0.39, "charge": -0.93, "hydrogen_bonds_accepted": 0}, {"atoms": "Si2–O1", "group": "OH", "length_ang": 1.686, "bond_order": 0.68, "charge": -0.86, "hydrogen_bonds_accepted": 1, "angle_from_the_leaving_atom": 83}, {"atoms": "Si2–N3", "group": "NH(Si)", "length_ang": 1.761, "bond_order": 0.71, "charge": -1.15, "hydrogen_bonds_accepted": 1, "angle_from_the_leaving_atom": 89}, {"atoms": "Si2–O5", "group": "O(Si)", "length_ang": 1.65, "bond_order": 0.69, "charge": -1.01, "hydrogen_bonds_accepted": 0, "angle_from_the_leaving_atom": 87}, {"atoms": "Si2–O12", "group": "OH", "length_ang": 1.741, "bond_order": 0.59, "charge": -0.88, "hydrogen_bonds_accepted": 1, "angle_from_the_leaving_atom": 176}]}, {"point": "saddle 3", "what": "Between the two ends of its descents, H33 moves from O10 to N3.", "unstable_mode_per_cm": "952i", "that_mode_mostly_changes": ["N3–H33", "O10–H33"], "free_energy_at_25_C_kJ_per_mol": {"ωB97M-V": 50.4, "PBE0-D3(BJ)": 44.0, "r²SCAN-D4": 38.8, "LC-ωPBE-D3(BJ)": 46.1, "ωB97M-V in C-PCM": 48.5}, "energy_without_thermal_terms_by_ωB97M-V_kJ_per_mol": -33.2, "note": "By ωB97M-V, with the thermal terms, it lies under a neighbouring minimum, and so is no barrier from that side.", "centre": "Si2", "centre's_charge": 1.81, "centre's_neighbours": [{"atoms": "Si2–N7", "group": "NH₂(Si), which leaves", "length_ang": 2.026, "bond_order": 0.4, "charge": -0.93, "hydrogen_bonds_accepted": 0}, {"atoms": "Si2–O1", "group": "OH", "length_ang": 1.678, "bond_order": 0.7, "charge": -0.86, "hydrogen_bonds_accepted": 1, "angle_from_the_leaving_atom": 83}, {"atoms": "Si2–N3", "group": "NH(Si)", "length_ang": 1.802, "bond_order": 0.63, "charge": -1.06, "hydrogen_bonds_accepted": 1, "angle_from_the_leaving_atom": 89}, {"atoms": "Si2–O5", "group": "O(Si)", "length_ang": 1.643, "bond_order": 0.71, "charge": -1.0, "hydrogen_bonds_accepted": 0, "angle_from_the_leaving_atom": 86}, {"atoms": "Si2–O12", "group": "OH", "length_ang": 1.732, "bond_order": 0.6, "charge": -0.88, "hydrogen_bonds_accepted": 1, "angle_from_the_leaving_atom": 176}], "other_changing_bonds": [{"atoms": "N3–H33", "length_ang": 1.326, "bond_order": 0.4}, {"atoms": "O10–H33", "length_ang": 1.203, "bond_order": 0.44}]}, {"point": "intermediate 3", "what": "an adduct", "molecules": "Si₄H₁₅N₂O₃⁺ + 3 H₂O", "free_energy_at_25_C_kJ_per_mol": {"ωB97M-V": 0.4, "PBE0-D3(BJ)": 4.8, "r²SCAN-D4": 0.8, "LC-ωPBE-D3(BJ)": 0.6, "ωB97M-V in C-PCM": 0.0}, "energy_without_thermal_terms_by_ωB97M-V_kJ_per_mol": -87.1, "centre": "Si2", "centre's_charge": 1.83, "centre's_neighbours": [{"atoms": "Si2–N7", "group": "NH₂(Si), which leaves", "length_ang": 1.994, "bond_order": 0.43, "charge": -0.92, "hydrogen_bonds_accepted": 0}, {"atoms": "Si2–O1", "group": "OH", "length_ang": 1.643, "bond_order": 0.77, "charge": -0.93, "hydrogen_bonds_accepted": 0, "angle_from_the_leaving_atom": 93}, {"atoms": "Si2–N3", "group": "NH₂(Si)", "length_ang": 1.974, "bond_order": 0.43, "charge": -0.93, "hydrogen_bonds_accepted": 0, "angle_from_the_leaving_atom": 178}, {"atoms": "Si2–O5", "group": "O(Si)", "length_ang": 1.645, "bond_order": 0.67, "charge": -1.02, "hydrogen_bonds_accepted": 0, "angle_from_the_leaving_atom": 87}, {"atoms": "Si2–O10", "group": "OH", "length_ang": 1.642, "bond_order": 0.75, "charge": -0.92, "hydrogen_bonds_accepted": 0, "angle_from_the_leaving_atom": 93}]}, {"point": "saddle 4", "what": "Between the two ends of its descents, Si2–N7 breaks.", "unstable_mode_per_cm": "92i", "that_mode_mostly_changes": ["Si2–N7"], "free_energy_at_25_C_kJ_per_mol": {"ωB97M-V": 22.3, "PBE0-D3(BJ)": 25.1, "r²SCAN-D4": 21.2, "LC-ωPBE-D3(BJ)": 26.7, "ωB97M-V in C-PCM": 16.9}, "energy_without_thermal_terms_by_ωB97M-V_kJ_per_mol": -56.1, "centre": "Si2", "centre's_charge": 1.88, "centre's_neighbours": [{"atoms": "Si2–N7", "group": "NH₂(Si), which leaves", "length_ang": 2.622, "bond_order": 0.15, "charge": -0.99, "hydrogen_bonds_accepted": 0}, {"atoms": "Si2–O1", "group": "OH", "length_ang": 1.608, "bond_order": 0.83, "charge": -0.91, "hydrogen_bonds_accepted": 0, "angle_from_the_leaving_atom": 81}, {"atoms": "Si2–N3", "group": "NH₂(Si)", "length_ang": 1.866, "bond_order": 0.53, "charge": -0.95, "hydrogen_bonds_accepted": 0, "angle_from_the_leaving_atom": 175}, {"atoms": "Si2–O5", "group": "O(Si)", "length_ang": 1.606, "bond_order": 0.75, "charge": -1.0, "hydrogen_bonds_accepted": 0, "angle_from_the_leaving_atom": 83}, {"atoms": "Si2–O9", "group": "OH", "length_ang": 1.641, "bond_order": 0.74, "charge": -0.86, "hydrogen_bonds_accepted": 1, "angle_from_the_leaving_atom": 81}]}, {"point": "the products' complex", "molecules": "Si₃H₉NO₃ + SiH₆N⁺ + 3 H₂O", "free_energy_at_25_C_kJ_per_mol": {"ωB97M-V": -24.5, "PBE0-D3(BJ)": -27.2, "r²SCAN-D4": -28.7, "LC-ωPBE-D3(BJ)": -21.4, "ωB97M-V in C-PCM": -32.7}, "energy_without_thermal_terms_by_ωB97M-V_kJ_per_mol": -97.4, "centre": "Si2", "centre's_charge": 1.9, "centre's_neighbours": [{"atoms": "Si2–N7", "group": "NH₃(Si), which leaves", "length_ang": 4.2, "bond_order": 0, "charge": -0.79, "hydrogen_bonds_accepted": 0}, {"atoms": "Si2–O1", "group": "OH", "length_ang": 1.625, "bond_order": 0.8, "charge": -0.93, "hydrogen_bonds_accepted": 0}, {"atoms": "Si2–N3", "group": "NH(Si)", "length_ang": 1.704, "bond_order": 0.78, "charge": -1.21, "hydrogen_bonds_accepted": 0}, {"atoms": "Si2–O5", "group": "O(Si)", "length_ang": 1.631, "bond_order": 0.72, "charge": -1.01, "hydrogen_bonds_accepted": 0}, {"atoms": "Si2–O9", "group": "OH", "length_ang": 1.656, "bond_order": 0.7, "charge": -0.88, "hydrogen_bonds_accepted": 1}]}], "barrier": {"at_25_C_kJ_per_mol": {"ωB97M-V": 51.1, "PBE0-D3(BJ)": 53.4, "r²SCAN-D4": 50.6, "LC-ωPBE-D3(BJ)": 51.1, "ωB97M-V in C-PCM": 52.3}, "range_over_the_methods_kJ_per_mol": 2.8, "that_range_as_percent_of_ωB97M-V's_barrier": 5, "by_ωB97M-V_it_runs": "from the separate reactants to intermediate 2", "its_parts_by_ωB97M-V_kJ_per_mol": {"energy_in_a_vacuum": -72.5, "the_continuum": 31.1, "zero_point_energy": 26.3, "thermal_enthalpy": -9.3, "minus_T_times_entropy": 75.5}, "the_same_rise_by_the_structures'_B3LYP-D4_kJ_per_mol": 61.4}, "rates": [{"celsius": 25, "barrier_by_ωB97M-V_kJ_per_mol": 51.1, "log10_of_the_rate_per_second_with_1_mol_per_L_of_etchant": {"ωB97M-V": 3.8, "PBE0-D3(BJ)": 3.4, "r²SCAN-D4": 3.9, "LC-ωPBE-D3(BJ)": 3.8, "ωB97M-V in C-PCM": 3.6}, "log10_of_the_dilute_rate_constant_from_the_separate_reactants_by_ωB97M-V_L_per_mol_s": 3.8}, {"celsius": 80, "barrier_by_ωB97M-V_kJ_per_mol": 64.1, "log10_of_the_rate_per_second_with_1_mol_per_L_of_etchant": {"ωB97M-V": 3.4, "PBE0-D3(BJ)": 3.3, "r²SCAN-D4": 3.8, "LC-ωPBE-D3(BJ)": 3.7, "ωB97M-V in C-PCM": 3.2}}, {"celsius": 160, "barrier_by_ωB97M-V_kJ_per_mol": 82.9, "log10_of_the_rate_per_second_with_1_mol_per_L_of_etchant": {"ωB97M-V": 3.0, "PBE0-D3(BJ)": 3.3, "r²SCAN-D4": 3.7, "LC-ωPBE-D3(BJ)": 3.2, "ωB97M-V in C-PCM": 2.8}}], "another_path": {"mechanism": "associative: the centre takes a new group, and the bond breaks afterwards", "points": ["the reactants' complex", "saddle 1", "intermediate 1", {"point": "intermediate 4", "what": "an adduct", "molecules": "Si₄H₁₅N₂O₃⁺ + 3 H₂O", "free_energy_at_25_C_kJ_per_mol": {"ωB97M-V": 28.2, "PBE0-D3(BJ)": 32.1, "r²SCAN-D4": 29.0, "LC-ωPBE-D3(BJ)": 29.2, "ωB97M-V in C-PCM": 25.0}, "energy_without_thermal_terms_by_ωB97M-V_kJ_per_mol": -51.5, "note": "It's the same molecule as intermediate 1, but for its conformer and any protons away from the centre, with a like group named as the one that leaves. So no saddle need be crossed between them.", "centre": "Si2", "centre's_charge": 1.81, "centre's_neighbours": [{"atoms": "Si2–N7", "group": "NH(Si), which leaves", "length_ang": 1.719, "bond_order": 0.79, "charge": -1.18, "hydrogen_bonds_accepted": 0}, {"atoms": "Si2–O1", "group": "OH", "length_ang": 1.647, "bond_order": 0.76, "charge": -0.91, "hydrogen_bonds_accepted": 0, "angle_from_the_leaving_atom": 124}, {"atoms": "Si2–N3", "group": "NH₂(Si)", "length_ang": 1.986, "bond_order": 0.43, "charge": -0.93, "hydrogen_bonds_accepted": 0, "angle_from_the_leaving_atom": 92}, {"atoms": "Si2–O5", "group": "O(Si)", "length_ang": 1.654, "bond_order": 0.66, "charge": -1.02, "hydrogen_bonds_accepted": 0, "angle_from_the_leaving_atom": 120}, {"atoms": "Si2–O11", "group": "OH₂", "length_ang": 1.881, "bond_order": 0.42, "charge": -0.7, "hydrogen_bonds_accepted": 0, "angle_from_the_leaving_atom": 89}]}, {"point": "saddle 5", "what": "Between the two ends of its descents, H33 moves from O11 to O12.", "unstable_mode_per_cm": "398i", "that_mode_mostly_changes": ["O11–H33", "O12–H33"], "free_energy_at_25_C_kJ_per_mol": {"ωB97M-V": 39.0, "PBE0-D3(BJ)": 35.3, "r²SCAN-D4": 30.5, "LC-ωPBE-D3(BJ)": 35.5, "ωB97M-V in C-PCM": 38.8}, "energy_without_thermal_terms_by_ωB97M-V_kJ_per_mol": -37.8, "note": "By ωB97M-V, with the thermal terms, it lies under a neighbouring minimum, and so is no barrier from that side.", "centre": "Si2", "centre's_charge": 1.81, "centre's_neighbours": [{"atoms": "Si2–N7", "group": "NH(Si), which leaves", "length_ang": 1.718, "bond_order": 0.79, "charge": -1.18, "hydrogen_bonds_accepted": 0}, {"atoms": "Si2–O1", "group": "OH", "length_ang": 1.679, "bond_order": 0.68, "charge": -0.86, "hydrogen_bonds_accepted": 1, "angle_from_the_leaving_atom": 123}, {"atoms": "Si2–N3", "group": "NH₂(Si)", "length_ang": 2.018, "bond_order": 0.41, "charge": -0.93, "hydrogen_bonds_accepted": 0, "angle_from_the_leaving_atom": 90}, {"atoms": "Si2–O5", "group": "O(Si)", "length_ang": 1.651, "bond_order": 0.68, "charge": -1.01, "hydrogen_bonds_accepted": 0, "angle_from_the_leaving_atom": 121}, {"atoms": "Si2–O11", "group": "OH", "length_ang": 1.805, "bond_order": 0.49, "charge": -0.78, "hydrogen_bonds_accepted": 1, "angle_from_the_leaving_atom": 91}], "other_changing_bonds": [{"atoms": "O11–H33", "length_ang": 1.259, "bond_order": 0.37}, {"atoms": "O12–H33", "length_ang": 1.16, "bond_order": 0.47}]}, {"point": "intermediate 5", "what": "an adduct", "molecules": "Si₄H₁₄N₂O₃ + H₃O⁺ + 2 H₂O", "free_energy_at_25_C_kJ_per_mol": {"ωB97M-V": 52.1, "PBE0-D3(BJ)": 48.0, "r²SCAN-D4": 43.7, "LC-ωPBE-D3(BJ)": 50.3, "ωB97M-V in C-PCM": 54.6}, "energy_without_thermal_terms_by_ωB97M-V_kJ_per_mol": -41.4, "note": "It's the same molecule as intermediate 2, but for its conformer and any protons away from the centre, with a like group named as the one that leaves. So no saddle need be crossed between them.", "centre": "Si2", "centre's_charge": 1.8, "centre's_neighbours": [{"atoms": "Si2–N7", "group": "NH(Si), which leaves", "length_ang": 1.761, "bond_order": 0.71, "charge": -1.15, "hydrogen_bonds_accepted": 1}, {"atoms": "Si2–O1", "group": "OH", "length_ang": 1.684, "bond_order": 0.69, "charge": -0.87, "hydrogen_bonds_accepted": 1, "angle_from_the_leaving_atom": 120}, {"atoms": "Si2–N3", "group": "NH₂(Si)", "length_ang": 2.04, "bond_order": 0.39, "charge": -0.93, "hydrogen_bonds_accepted": 0, "angle_from_the_leaving_atom": 89}, {"atoms": "Si2–O5", "group": "O(Si)", "length_ang": 1.656, "bond_order": 0.68, "charge": -1.0, "hydrogen_bonds_accepted": 0, "angle_from_the_leaving_atom": 121}, {"atoms": "Si2–O11", "group": "OH", "length_ang": 1.743, "bond_order": 0.59, "charge": -0.87, "hydrogen_bonds_accepted": 1, "angle_from_the_leaving_atom": 90}]}, {"point": "saddle 6", "what": "Between the two ends of its descents, H21 moves from O9 to N7.", "unstable_mode_per_cm": "950i", "that_mode_mostly_changes": ["N7–H21", "O9–H21"], "free_energy_at_25_C_kJ_per_mol": {"ωB97M-V": 52.6, "PBE0-D3(BJ)": 46.2, "r²SCAN-D4": 41.8, "LC-ωPBE-D3(BJ)": 47.7, "ωB97M-V in C-PCM": 52.3}, "energy_without_thermal_terms_by_ωB97M-V_kJ_per_mol": -33.4, "centre": "Si2", "centre's_charge": 1.82, "centre's_neighbours": [{"atoms": "Si2–N7", "group": "NH(Si), which leaves", "length_ang": 1.802, "bond_order": 0.62, "charge": -1.06, "hydrogen_bonds_accepted": 1}, {"atoms": "Si2–O1", "group": "OH", "length_ang": 1.675, "bond_order": 0.72, "charge": -0.87, "hydrogen_bonds_accepted": 1, "angle_from_the_leaving_atom": 119}, {"atoms": "Si2–N3", "group": "NH₂(Si)", "length_ang": 2.032, "bond_order": 0.4, "charge": -0.94, "hydrogen_bonds_accepted": 0, "angle_from_the_leaving_atom": 89}, {"atoms": "Si2–O5", "group": "O(Si)", "length_ang": 1.649, "bond_order": 0.7, "charge": -1.0, "hydrogen_bonds_accepted": 0, "angle_from_the_leaving_atom": 119}, {"atoms": "Si2–O11", "group": "OH", "length_ang": 1.731, "bond_order": 0.6, "charge": -0.88, "hydrogen_bonds_accepted": 1, "angle_from_the_leaving_atom": 88}], "other_changing_bonds": [{"atoms": "N7–H21", "length_ang": 1.319, "bond_order": 0.4}, {"atoms": "O9–H21", "length_ang": 1.208, "bond_order": 0.43}]}, "intermediate 3", "saddle 4", "the products' complex"], "barrier_at_25_C_kJ_per_mol": {"ωB97M-V": 52.6, "PBE0-D3(BJ)": 53.4, "r²SCAN-D4": 50.6, "LC-ωPBE-D3(BJ)": 51.1, "ωB97M-V in C-PCM": 52.3}}, "a_third_path": {"mechanism": "associative: the centre takes a new group, and the bond breaks afterwards", "points": ["the reactants' complex", "saddle 1", "intermediate 1", "saddle 2", "intermediate 2", {"point": "saddle 7", "what": "Between the two ends of its descents, Si2–N7 breaks.", "unstable_mode_per_cm": "140i", "that_mode_mostly_changes": ["Si2–N7"], "free_energy_at_25_C_kJ_per_mol": {"ωB97M-V": 52.9, "PBE0-D3(BJ)": 51.0, "r²SCAN-D4": 46.2, "LC-ωPBE-D3(BJ)": 55.2, "ωB97M-V in C-PCM": 53.6}, "energy_without_thermal_terms_by_ωB97M-V_kJ_per_mol": -29.6, "centre": "Si2", "centre's_charge": 1.84, "centre's_neighbours": [{"atoms": "Si2–N7", "group": "NH₂(Si), which leaves", "length_ang": 2.515, "bond_order": 0.17, "charge": -0.98, "hydrogen_bonds_accepted": 0}, {"atoms": "Si2–O1", "group": "OH", "length_ang": 1.66, "bond_order": 0.72, "charge": -0.86, "hydrogen_bonds_accepted": 1, "angle_from_the_leaving_atom": 76}, {"atoms": "Si2–N3", "group": "NH(Si)", "length_ang": 1.738, "bond_order": 0.73, "charge": -1.16, "hydrogen_bonds_accepted": 1, "angle_from_the_leaving_atom": 82}, {"atoms": "Si2–O5", "group": "O(Si)", "length_ang": 1.625, "bond_order": 0.73, "charge": -1.0, "hydrogen_bonds_accepted": 0, "angle_from_the_leaving_atom": 83}, {"atoms": "Si2–O12", "group": "OH", "length_ang": 1.69, "bond_order": 0.66, "charge": -0.88, "hydrogen_bonds_accepted": 1, "angle_from_the_leaving_atom": 174}], "other_imaginary_modes_counted_as_real_per_cm": ["23i"]}, "the products' complex"], "barrier_at_25_C_kJ_per_mol": {"ωB97M-V": 52.9, "PBE0-D3(BJ)": 53.4, "r²SCAN-D4": 50.6, "LC-ωPBE-D3(BJ)": 55.2, "ωB97M-V in C-PCM": 53.6}}, "net_reaction": {"about": "That bond's reaction with the neutral reagent, between separate molecules in the continuum with no explicit water, each at 1 mol/L but for water, which is pure. Against eight measured equilibria, ωB97M-V's net reactions are 28 kJ/mol (109%) too favourable for the four in which HF replaces a borate's OH, and 6 (47%) off on average for the rest.", "smiles": "O + O[Si](N[SiH3])(N[SiH3])O[SiH3] >> N[SiH3] + O[Si](O)(N[SiH3])O[SiH3]", "free_energy_at_25_C_kJ_per_mol": {"ωB97M-V": -36.0, "PBE0-D3(BJ)": -32.2, "r²SCAN-D4": -39.4, "LC-ωPBE-D3(BJ)": -29.6, "CCSD(T)": -36.0, "ωB97M-V in C-PCM": -40.9}, "energy_without_thermal_terms_by_ωB97M-V_kJ_per_mol": -17.5}, "other_saddles_or_held_points": {"about": "These are the structures' own B3LYP-D4 energies, with no thermal terms, above the reactants' complex. None is on the paths above.", "list": [{"between": ["the reactants' complex", "intermediate 4"], "is_a_saddle": true, "energy_kJ_per_mol": 26.9, "changing_bonds_ang": ["Si–O 2.37"]}]}, "starts_in_the_search": 10095, "series": ["Si(OH)–NHSiH₃, with NHSiH₃ or OSiH₃ on the centre, in which what changes is the number of OSiH₃ groups on the centre", "Si(NHSiH₃)(OSiH₃)(OH)–NHSiH₃ with each etchant"], "structures_ang": {"the separate cluster": ["O -0.468 2.653 0.608", "Si -0.145 1.068 0.306", "N -0.271 0.276 1.810", "Si 0.622 -1.123 2.308", "N 1.383 0.756 -0.390", "Si 1.707 -0.051 -1.890", "O -1.207 0.523 -0.821", "Si -2.342 -0.632 -1.118", "H -0.572 3.248 -0.150", "H -0.959 0.631 2.475", "H 2.027 -0.804 2.679", "H -0.058 -1.699 3.493", "H 0.669 -2.133 1.222", "H 2.202 1.099 0.114", "H 1.002 -1.356 -1.957", "H 1.283 0.743 -3.073", "H 3.171 -0.278 -1.972", "H -2.071 -1.840 -0.302", "H -2.285 -0.975 -2.557", "H -3.688 -0.106 -0.785"], "the reactants' complex": ["O -1.826 1.262 -1.374", "Si -0.737 0.110 -1.092", "N -1.060 -1.243 -2.055", "Si -0.051 -2.616 -2.413", "O 0.799 0.582 -1.143", "Si 2.327 0.758 -1.734", "N -0.917 -0.376 0.663", "Si -2.320 -1.448 1.111", "O -0.500 2.006 2.140", "O -1.678 3.415 0.130", "O 2.097 1.287 1.912", "O 1.603 -1.429 1.399", "H -1.793 2.118 -0.846", "H -1.988 -1.253 -2.486", "H -0.694 -3.878 -1.973", "H 1.216 -2.417 -1.671", "H 0.229 -2.714 -3.867", "H 2.720 2.178 -1.598", "H 3.245 -0.105 -0.958", "H 2.347 0.357 -3.161", "H -0.918 0.494 1.255", "H -3.490 -0.965 0.355", "H -1.933 -2.818 0.731", "H -2.501 -1.304 2.569", "H -0.778 2.086 3.065", "H 2.077 -1.856 0.667", "H 0.479 1.833 2.155", "H -1.089 4.096 -0.229", "H -1.204 3.041 0.913", "H 2.687 1.394 2.674", "H -0.025 -0.850 0.952", "H 1.649 -2.059 2.136", "H 2.028 0.316 1.772"], "saddle 1": ["O 1.744 -0.192 -0.725", "Si 0.678 0.639 0.160", "N 0.346 0.191 1.765", "Si -1.162 0.046 2.609", "O -0.466 1.532 -0.561", "Si -1.879 1.652 -1.401", "N 1.836 2.107 0.459", "Si 1.027 3.663 0.974", "O 1.610 -2.751 -1.445", "O -0.608 -2.034 -3.014", "O 0.144 -3.395 0.866", "O -0.901 -1.122 -0.382", "H 1.644 -1.156 -0.971", "H 1.174 -0.024 2.326", "H -2.173 0.890 1.935", "H -1.670 -1.349 2.663", "H -0.967 0.510 4.005", "H -2.023 3.074 -1.789", "H -1.821 0.808 -2.616", "H -3.025 1.249 -0.557", "H 2.372 2.276 -0.404", "H -0.049 3.307 1.914", "H 2.075 4.471 1.632", "H 0.534 4.307 -0.254", "H 0.885 -2.667 -2.100", "H 2.553 1.836 1.148", "H 1.176 -3.141 -0.656", "H -1.269 -2.628 -3.404", "H -0.459 -1.346 -3.682", "H 0.567 -3.220 1.722", "H -0.374 -4.205 0.999", "H -0.635 -1.930 0.109", "H -0.883 -1.399 -1.325"], "intermediate 1": ["O 1.700 -0.462 -0.004", "Si 0.406 0.450 0.449", "N -0.146 0.598 2.069", "Si -1.648 0.093 2.779", "O -0.374 1.255 -0.765", "Si -1.778 1.994 -1.190", "N 1.657 1.967 0.644", "Si 2.184 2.744 -0.905", "O 1.258 -2.907 -1.232", "O -1.093 -1.797 -2.291", "O -0.069 -3.313 1.135", "O -0.816 -0.991 0.226", "H 1.558 -1.348 -0.409", "H 0.403 1.195 2.686", "H -1.733 -1.373 2.997", "H -1.738 0.767 4.098", "H -2.815 0.498 1.955", "H -2.097 3.075 -0.226", "H -1.594 2.570 -2.542", "H -2.891 1.015 -1.211", "H 2.474 1.649 1.180", "H 1.138 3.715 -1.278", "H 3.459 3.440 -0.625", "H 2.375 1.700 -1.925", "H 1.921 -3.311 -1.811", "H 1.221 2.689 1.233", "H 0.500 -2.661 -1.804", "H -1.878 -2.327 -2.506", "H -1.040 -1.119 -2.984", "H 0.489 -3.282 1.928", "H 0.550 -3.427 0.380", "H -0.566 -1.866 0.673", "H -1.018 -1.231 -0.724"], "saddle 2": ["O -0.752 0.410 0.993", "Si -0.421 -0.418 -0.428", "N 1.097 -1.160 -0.737", "Si 2.474 -0.541 -1.592", "O -1.673 -0.668 -1.473", "Si -2.913 0.071 -2.255", "N -1.027 -2.032 0.591", "Si -2.552 -1.834 1.543", "O 1.190 2.973 -0.119", "O 2.686 1.962 1.738", "O 1.098 0.167 3.035", "O 0.079 1.140 -1.222", "H -0.795 1.376 0.940", "H 1.227 -2.118 -0.416", "H 3.125 0.599 -0.901", "H 2.136 -0.096 -2.968", "H 3.452 -1.654 -1.681", "H -2.404 0.809 -3.438", "H -3.602 1.023 -1.351", "H -3.864 -0.974 -2.699", "H -0.280 -2.333 1.230", "H -3.447 -0.904 0.832", "H -2.180 -1.344 2.882", "H -3.180 -3.171 1.636", "H 3.410 1.474 1.315", "H -1.127 -2.803 -0.080", "H 1.764 3.458 -0.735", "H 0.656 2.076 -0.699", "H 1.797 2.581 0.606", "H 1.453 -0.735 3.041", "H 0.379 0.155 2.362", "H 0.029 1.237 -2.185", "H 2.165 1.276 2.234"], "intermediate 2": ["O -0.818 0.890 1.161", "Si -0.493 0.035 -0.255", "N 1.073 -0.724 -0.530", "Si 1.889 -0.536 -2.077", "O -1.786 -0.362 -1.200", "Si -2.368 -0.570 -2.716", "N -1.011 -1.565 0.911", "Si -2.527 -1.381 1.870", "O 2.019 2.822 0.089", "O 2.642 0.651 1.268", "O 0.999 0.614 3.227", "O 0.035 1.426 -1.159", "H -0.743 1.852 1.058", "H 1.179 -1.675 -0.174", "H 2.713 0.692 -2.119", "H 0.945 -0.532 -3.220", "H 2.787 -1.712 -2.212", "H -1.848 -1.835 -3.292", "H -1.975 0.561 -3.594", "H -3.846 -0.638 -2.634", "H -0.240 -1.780 1.557", "H -3.472 -0.517 1.141", "H -2.156 -0.820 3.182", "H -3.108 -2.733 2.040", "H 2.509 1.592 0.857", "H -1.077 -2.382 0.293", "H 2.676 3.142 -0.549", "H 1.291 2.415 -0.454", "H 2.078 0.622 2.133", "H 0.939 -0.238 3.688", "H 0.211 0.651 2.634", "H -0.655 1.988 -1.538", "H 2.138 0.050 0.616"], "saddle 3": ["O -0.806 0.788 1.263", "Si -0.474 0.101 -0.232", "N 1.110 -0.715 -0.496", "Si 1.932 -0.436 -2.062", "O -1.681 -0.139 -1.321", "Si -2.310 0.146 -2.808", "N -1.135 -1.587 0.672", "Si -2.708 -1.437 1.553", "O 2.257 2.664 0.512", "O 2.626 0.174 1.322", "O 0.910 0.008 3.348", "O 0.201 1.535 -0.930", "H -0.646 1.743 1.304", "H 1.098 -1.720 -0.301", "H 2.809 0.747 -1.967", "H 0.949 -0.286 -3.156", "H 2.751 -1.648 -2.298", "H -3.782 0.255 -2.675", "H -1.976 -0.983 -3.710", "H -1.770 1.406 -3.376", "H -0.426 -1.932 1.333", "H -3.539 -0.414 0.895", "H -2.395 -1.090 2.951", "H -3.372 -2.758 1.484", "H 2.631 1.159 1.118", "H -1.205 -2.314 -0.049", "H 2.943 3.010 -0.079", "H 1.521 2.370 -0.082", "H 2.100 0.070 2.171", "H 0.166 0.234 2.748", "H 0.716 -0.886 3.669", "H -0.415 2.205 -1.259", "H 1.918 -0.271 0.458"], "intermediate 3": ["O 1.573 0.125 -1.333", "Si 0.500 0.618 -0.191", "N 1.727 2.100 0.253", "Si 1.375 3.028 1.767", "O -0.689 1.680 -0.599", "Si -1.390 3.074 -1.091", "N -0.785 -0.842 -0.632", "Si -2.462 -0.638 0.013", "O 0.469 -3.762 -0.032", "O 0.626 0.150 1.378", "O 1.554 -2.413 -2.287", "O -0.095 -2.274 2.296", "H 1.510 -0.782 -1.728", "H 1.804 2.731 -0.554", "H 1.948 4.380 1.591", "H -0.088 3.107 1.930", "H 2.028 2.322 2.884", "H -2.594 3.318 -0.264", "H -0.437 4.201 -0.924", "H -1.773 2.960 -2.518", "H -0.396 -1.754 -0.360", "H -2.382 0.023 1.328", "H -3.212 0.169 -0.967", "H -3.053 -1.988 0.141", "H 1.184 -4.362 0.236", "H -0.839 -0.887 -1.658", "H -0.258 -4.351 -0.292", "H 0.291 -0.723 1.706", "H 2.662 1.680 0.329", "H 1.175 -2.958 -1.563", "H 0.975 -2.570 -3.049", "H -0.985 -2.453 2.635", "H 0.039 -2.908 1.557"], "saddle 4": ["O -0.189 0.144 -1.600", "Si 0.381 -0.034 -0.108", "N -0.122 1.564 0.712", "Si 0.188 1.756 2.506", "O 1.975 0.109 0.026", "Si 3.565 -0.247 0.245", "N 0.994 -2.389 -1.085", "Si 1.699 -2.221 -2.684", "O -0.388 -0.975 0.996", "O -3.121 -0.613 1.664", "O -2.388 1.482 -2.129", "O -2.955 1.825 0.501", "H -1.035 0.650 -1.803", "H 0.343 2.332 0.206", "H 0.222 3.209 2.760", "H 1.482 1.115 2.800", "H -0.938 1.101 3.192", "H 4.361 0.563 -0.704", "H 3.794 -1.690 -0.005", "H 3.940 0.086 1.639", "H 1.598 -2.865 -0.409", "H 0.601 -2.002 -3.649", "H 2.467 -3.429 -3.087", "H 2.630 -1.069 -2.688", "H -0.257 -1.934 0.966", "H 0.107 -2.899 -1.102", "H -2.169 -0.798 1.521", "H -3.233 -0.606 2.627", "H -3.162 0.985 0.987", "H -3.049 0.932 -2.578", "H -1.146 1.737 0.565", "H -2.751 1.647 -1.225", "H -3.446 2.534 0.943"], "the products' complex": ["O 1.793 0.829 -1.431", "Si 1.202 1.511 -0.079", "N -0.486 1.733 -0.157", "Si -1.616 2.058 1.121", "O 2.050 2.893 0.098", "Si 2.030 4.447 0.642", "N -1.647 -1.500 -0.758", "Si -2.671 -2.994 -0.988", "O 1.437 0.595 1.280", "O 0.820 -1.583 -2.105", "O -0.078 -1.660 1.557", "O 1.415 -3.293 -0.106", "H 1.453 -0.063 -1.709", "H -0.868 1.789 -1.103", "H -0.855 2.477 2.321", "H -2.432 0.865 1.470", "H -2.546 3.139 0.709", "H 0.639 4.961 0.655", "H 2.586 4.496 2.016", "H 2.864 5.269 -0.263", "H -0.837 -1.469 -1.424", "H -1.754 -4.129 -0.783", "H -3.732 -2.922 0.033", "H -3.197 -2.922 -2.363", "H -0.386 -1.823 2.461", "H 2.324 0.555 1.671", "H -1.201 -1.475 0.193", "H -2.175 -0.627 -0.880", "H 0.984 -1.932 -2.994", "H 0.929 -2.800 0.596", "H 0.467 -0.838 1.590", "H 1.152 -2.267 -1.463", "H 2.336 -3.319 0.192"], "intermediate 4": ["O -0.121 0.275 -1.756", "Si 0.649 0.150 -0.305", "N 1.971 1.450 -1.019", "Si 1.425 3.175 -1.054", "O 0.218 1.254 0.849", "Si 0.315 1.610 2.449", "N 1.875 -1.007 0.035", "Si 1.863 -2.322 1.168", "O -2.871 -0.058 1.292", "O -2.570 -0.881 -2.413", "O -0.619 -1.046 0.401", "O -1.367 -2.983 -1.152", "H -0.992 -0.155 -1.900", "H 2.254 1.145 -1.958", "H 1.671 3.734 0.288", "H 2.254 3.871 -2.063", "H 0.002 3.221 -1.431", "H -0.316 0.541 3.260", "H -0.395 2.890 2.672", "H 1.735 1.751 2.853", "H -2.892 0.010 2.261", "H 1.390 -1.899 2.510", "H 3.269 -2.788 1.285", "H 1.029 -3.470 0.735", "H -1.939 -2.406 -1.708", "H 2.797 -0.832 -0.362", "H -2.764 -0.829 -3.363", "H -3.358 -0.523 -1.972", "H -3.021 0.848 0.977", "H -0.885 -1.852 -0.155", "H 2.827 1.396 -0.453", "H -1.963 -3.625 -0.735", "H -1.471 -0.645 0.762"], "saddle 5": ["O 1.151 -0.984 -0.073", "Si -0.068 0.037 -0.612", "N 1.461 1.292 -1.011", "Si 2.873 0.585 -1.891", "O -0.403 -0.041 -2.226", "Si -1.267 0.631 -3.447", "N -0.799 1.233 0.382", "Si -2.409 1.237 1.029", "O -0.096 -1.086 3.602", "O 2.137 -0.142 2.379", "O -1.369 -1.141 -0.190", "O -1.337 -2.467 1.831", "H 0.878 -1.889 0.141", "H 1.800 1.684 -0.122", "H 3.811 0.069 -0.877", "H 2.398 -0.470 -2.803", "H 3.498 1.683 -2.662", "H -0.900 2.062 -3.601", "H -2.721 0.531 -3.169", "H -0.945 -0.099 -4.694", "H -0.636 -0.316 3.838", "H -3.447 1.005 -0.007", "H -2.620 2.591 1.604", "H -2.616 0.245 2.113", "H -0.831 -1.924 2.545", "H -0.299 2.107 0.533", "H 2.957 -0.594 2.630", "H 1.933 -0.457 1.469", "H 0.739 -0.715 3.208", "H -1.772 -1.625 -0.927", "H 1.087 2.100 -1.522", "H -0.835 -3.287 1.686", "H -1.355 -1.854 0.847"], "intermediate 5": ["O 1.142 -1.270 0.209", "Si 0.058 -0.160 -0.445", "N 1.727 1.001 -0.617", "Si 2.822 0.547 -1.977", "O -0.024 -0.060 -2.095", "Si -0.980 0.060 -3.421", "N -0.673 1.071 0.581", "Si -2.397 1.404 0.470", "O -0.323 -0.051 3.072", "O 2.109 -0.772 2.748", "O -1.349 -1.164 -0.223", "O -1.636 -2.098 2.316", "H 0.729 -2.121 0.421", "H 2.232 0.998 0.277", "H 4.185 0.997 -1.612", "H 2.807 -0.914 -2.163", "H 2.357 1.267 -3.178", "H -1.408 1.467 -3.613", "H -2.182 -0.801 -3.283", "H -0.190 -0.381 -4.595", "H -0.451 0.463 2.201", "H -2.574 2.806 0.927", "H -3.186 0.517 1.354", "H -2.907 1.292 -0.917", "H -0.869 -0.916 2.908", "H -0.139 1.932 0.705", "H 1.977 -0.942 1.784", "H 2.754 -0.050 2.803", "H 0.674 -0.318 3.068", "H -1.515 -1.839 -0.895", "H 1.438 1.976 -0.756", "H -2.567 -2.101 2.590", "H -1.638 -1.840 1.355"], "saddle 6": ["O 1.357 -1.460 -0.079", "Si 0.192 -0.338 -0.516", "N 1.792 0.884 -0.795", "Si 1.531 2.317 -1.863", "O -0.137 -0.053 -2.106", "Si -1.219 -0.125 -3.343", "N -0.421 0.811 0.729", "Si -2.176 1.173 0.710", "O 0.114 -0.252 2.959", "O 2.637 -0.840 2.361", "O -1.169 -1.350 -0.172", "O -1.267 -2.431 2.360", "H 0.986 -2.322 0.163", "H 2.510 0.282 -1.219", "H 1.658 1.876 -3.263", "H 0.192 2.861 -1.560", "H 2.574 3.313 -1.532", "H -1.764 1.232 -3.585", "H -2.325 -1.057 -3.015", "H -0.508 -0.601 -4.552", "H -0.145 0.271 1.901", "H -2.701 1.144 -0.671", "H -2.299 2.544 1.257", "H -2.895 0.221 1.577", "H -0.396 -1.116 2.914", "H 0.101 1.689 0.804", "H 3.044 -1.614 2.780", "H 2.377 -1.137 1.462", "H 1.085 -0.494 2.894", "H -1.416 -2.016 -0.829", "H 2.202 1.157 0.107", "H -2.176 -2.448 2.696", "H -1.338 -2.122 1.423"], "saddle 7": ["O -0.763 0.969 1.045", "Si -0.409 0.375 -0.465", "N 1.053 -0.541 -0.677", "Si 1.954 -0.448 -2.192", "O -1.721 -0.017 -1.341", "Si -2.426 -0.958 -2.488", "N -1.063 -1.674 0.839", "Si -2.551 -1.443 1.752", "O 2.295 2.910 0.120", "O 2.679 0.640 1.223", "O 0.996 0.469 3.132", "O 0.165 1.762 -1.240", "H -0.717 1.937 1.097", "H 1.031 -1.493 -0.312", "H 2.864 0.719 -2.189", "H 1.050 -0.359 -3.364", "H 2.749 -1.695 -2.278", "H -1.987 -2.365 -2.319", "H -2.043 -0.480 -3.837", "H -3.894 -0.866 -2.320", "H -0.273 -1.890 1.453", "H -3.509 -0.661 0.940", "H -2.218 -0.734 3.006", "H -3.187 -2.744 2.090", "H 2.607 1.613 0.878", "H -1.117 -2.440 0.161", "H 1.507 2.648 -0.417", "H 1.986 3.617 0.709", "H 2.095 0.567 2.074", "H 0.940 -0.414 3.532", "H 0.220 0.539 2.530", "H -0.479 2.345 -1.667", "H 2.164 0.112 0.525"]}, "run_times": ["search by a learned potential (OrbMol-v2) plus a model of solvation (33 atoms): 705 s on 32 vCPUs (AMD EPYC).", "convergence of saddles, with the descents to their ends, by B3LYP-D4 in C-PCM water, in PySCF, 8 runs (33 atoms): 425 to 1,101 s each on 16 vCPUs (AMD EPYC).", "relaxation of the lowest candidates by B3LYP-D4 in C-PCM water, in PySCF, 7 runs (33 atoms): 509 to 866 s each on 16 vCPUs (AMD EPYC, Intel Xeon).", "vibrations by B3LYP-D4 in C-PCM water, in PySCF, 14 runs (33 atoms): 730 to 1,299 s each on 32 vCPUs (AMD EPYC).", "def2-TZVPD single points in PySCF, in four functionals in SMD water, and in ωB97M-V also in C-PCM and a vacuum, 14 runs (33 atoms): 706 to 905 s each on 8 vCPUs (AMD EPYC, Intel Xeon).", "search by a learned potential (OrbMol-v2) plus a model of solvation, 3 runs (13 to 20 atoms): 164 to 310 s each on 16 vCPUs (AMD EPYC).", "relaxation of the lowest candidates by B3LYP-D4 in C-PCM water, in PySCF (20 atoms): 255 s on 8 vCPUs (Intel Xeon).", "vibrations by B3LYP-D4 in C-PCM water, in PySCF, 2 runs (16 to 20 atoms): 174 to 257 s each on 16 vCPUs (AMD EPYC).", "relaxation of the lowest candidates by B3LYP-D4 in C-PCM water, in PySCF, 4 runs (3 to 16 atoms): 17 to 256 s each on 4 vCPUs (AMD EPYC).", "vibrations by B3LYP-D4 in C-PCM water, in PySCF, 3 runs (3 to 13 atoms): 7 to 149 s each on 4 vCPUs (AMD EPYC, Intel Xeon).", "search by a learned potential (OrbMol-v2) plus a model of solvation, 2 runs (3 to 7 atoms): 10 to 22 s each on 4 vCPUs (AMD EPYC).", "def2-TZVPD single points in PySCF, in four functionals in SMD water, and in ωB97M-V also in C-PCM and a vacuum, 5 runs (3 to 20 atoms): 18 to 310 s each on 4 vCPUs (AMD EPYC)."]}